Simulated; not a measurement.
{"formula": "NpRh2Ge2", "space_group": "I4/mmm", "property": "Mössbauer parameters", "of": {"nucleus": "237Np"}, "method": {"name": "r²SCAN", "program": "dft", "known_error": "In our tests its isomer shifts missed 6 measured ones by 6 mm/s on average, of a range of 92."}, "notes": ["The parameters are for atoms at rest. They are calculated with harder PAW data than usual. Velocities are for the γ ray of 59.54 keV. The coupling is eQVzz, for the ground level's tabulated quadrupole moment Q of +3886 mb (Stone, IAEA, INDC(NDS)-0833, 2021).", "The isomer shift is against NpAl₂, from the density at the nucleus by a straight line that is fitted to the measured shifts of 6 sites. So few sites, of which only one is in a metal, make the known error itself unsure. The one of Np(VI) was missed by 16 mm/s when it was left out of the fit. We haven't compared this nucleus's calculated couplings with measured ones.", "Spin–orbit coupling is left out, which can move the gradients at and beside Np. In our tests it moved some heavy elements' by next to nothing, and Bi's in Bi₂Se₃ by over half.", "The gradients are those of the magnetic state, whose order, uneven filling of the orbitals or slight distortion can give a site a gradient or an asymmetry that the structure's symmetry forbids.", "The remaining notes are on the crystal's structure and ground state.", "A partly filled 5f shell has several states in r²SCAN, and a calculation can end in one that is up to 0.1 eV per atom above the lowest, with another gap and another ranking of the magnetic orders. In our tests, r²SCAN's volumes for metals with moments on uranium, plutonium or americium ran from 6% too small to 15% too large.", "The ground state's moments on neptunium are the spins alone, without the orbital moments that spin–orbit coupling brings. The real moments on neptunium, and their order, may be quite different, and in many such metals they vanish.", "DFT can miss strong correlation in the 5f bands of neptunium, so the real states at the Fermi level may be quite different.", "r²SCAN can give a metal moments that are too large, or that the real one lacks, and can choose the wrong order."], "caution": "The crystal's structure or ground state is in some doubt; see the notes after the results.", "values": {"sites": {"Np": {"isomer_shift_mm_per_s": 20, "quadrupole_coupling_mm_per_s": null}}}, "structure": {"cell": {"a": 4.133, "c": 10.483}, "sites": [["Np", "2a", 0, 0, 0], ["Rh", "4d", 0, 0.5, 0.25], ["Ge", "4e", 0, 0, 0.3762]], "relaxed_in": "r²SCAN", "starting_structure": "a calculated one from the Materials Project"}, "ground_state": {"method": "r²SCAN", "program": "dft", "energy_above_hull_meV_per_atom": 0, "magnetic_order": "ferromagnetic", "kind_of_order_is_decided_in_this_method": false}, "notes_on_the_results": {"notes": ["At Np the calculation gives a quadrupole coupling eQVzz of −27.10 mm/s, from Vzz = −13.9 at 63° to its shortest bond (to Ge) and η = 0.01, with Vzz in 10²¹ V/m².", "No quadrupole coupling is given as a value, since the f shell may be partly filled, and this calculation can't be relied on for which of its orbitals are filled.", "No hyperfine field is given, since at Np it usually comes mostly from the 5f electrons' orbital moment, which needs spin–orbit coupling.", "The remaining notes are on the crystal's structure and ground state.", "The magnetic order is undecided, since an order that lay near or below parallel spins in rougher runs has no final run on this structure."]}, "run_times": {"this_property": ["r²SCAN single point with electric field gradients, with its SCF unconverged (10 atoms, 2,304 k-points, spin-polarised, 800 eV cutoff): 23 min on 32 vCPUs (AMD EPYC).", "r²SCAN single point with electric field gradients, with its SCF unconverged, 2 runs (10 atoms, 1,152 k-points, spin-polarised, 800 eV cutoff): 18 to 46 min each on 16 vCPUs (AMD EPYC).", "r²SCAN single point with electric field gradients, 2 runs (10 atoms, spin-polarised, 800 eV cutoff): 37 min (2,304 k-points) and 61 min (1,152 k-points) on 32 vCPUs.", "Together these used 82 vCPU-hours."]}}